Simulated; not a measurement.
{"formula": "SrLaMnSnO6", "space_group": "P1", "property": "electric field gradients and quadrupole couplings", "method": {"name": "r²SCAN+U (U = 1.7 eV on Mn)", "program": "dft", "known_error": "In our tests on 74 crystals, none a known magnet or with a U, 83 quadrupole couplings lay typically 10% from the measured ones, but small ones can be far off, and in four salts with nearly degenerate d orbitals Fe's Mössbauer splittings were mostly 1.6 to 3 times too large."}, "notes": ["The gradients are for atoms at rest. Vzz is the tensor's principal value of largest size. A coupling is the size of eQVzz/h, for the isotope's tabulated quadrupole moment Q (Stone, IAEA, INDC(NDS)-0833, 2021). A site's number counts its element's sites in the structure's order.", "Spin–orbit coupling is left out, which can move the gradients at and beside Sn. In our tests it moved some heavy elements' by next to nothing, and Bi's in Bi₂Se₃ by over half.", "The gradients are those of the magnetic state, whose order, uneven filling of the orbitals or slight distortion can give a site a gradient or an asymmetry that the structure's symmetry forbids. Where it makes a site's atoms differ, the largest is given. An NQR line leaves out the hyperfine field of that order, which would split it.", "The remaining notes are on the crystal's structure and ground state.", "In our tests on oxides, the gap in r²SCAN with a U missed measured ones by 0.5 eV on average, and was about as often too wide as too narrow.", "r²SCAN+U can choose the wrong magnetic order, or give one to a crystal that really has none.", "With a U, an order of the d orbitals can distort a crystal far more than it really does."], "caution": "Some of these results are doubtful; see the notes after them.", "structure": {"cell": {"a": 5.713, "b": 5.761, "c": 7.825, "alpha": 89.38, "beta": 89.6, "gamma": 86.27}, "sites": [["Sr", "1a", 0, 0, 0], ["Sr", "1a", 0.4937, 0.5571, 0.5018], ["La", "1a", 0.007, 0.0736, 0.5006], ["La", "1a", 0.5118, 0.4932, 0.0029], ["Mn", "1a", 0.0031, 0.5335, 0.2507], ["Mn", "1a", 0.5003, 0.0294, 0.752], ["Sn", "1a", 0.5024, 0.0269, 0.2519], ["Sn", "1a", 0.9996, 0.536, 0.7509], ["O", "1a", 0.0853, 0.547, 0.0091], ["O", "1a", 0.1976, 0.8096, 0.7095], ["O", "1a", 0.2226, 0.8342, 0.2926], ["O", "1a", 0.2753, 0.3218, 0.289], ["O", "1a", 0.284, 0.2998, 0.7089], ["O", "1a", 0.4324, 0.0579, 0.9928], ["O", "1a", 0.5854, 0.0141, 0.5105], ["O", "1a", 0.7011, 0.7521, 0.7968], ["O", "1a", 0.7178, 0.7298, 0.2085], ["O", "1a", 0.7686, 0.2383, 0.2153], ["O", "1a", 0.7869, 0.2708, 0.7899], ["O", "1a", 0.9311, 0.5114, 0.4916]], "relaxed_in": "r²SCAN+U (U = 1.7 eV on Mn)", "starting_structure": "a calculated one from the Alexandria database"}, "values": {"sites": {"Sr1": {"Vzz_1e21_V_per_m2": -4.94, "asymmetry": 0.98, "isotope": "87Sr", "quadrupole_coupling_size_MHz": 36.5, "highest_NQR_line_MHz": 5.58}, "Sr2": {"Vzz_1e21_V_per_m2": -5.25, "asymmetry": 0.3, "isotope": "87Sr", "quadrupole_coupling_size_MHz": 38.7, "highest_NQR_line_MHz": 6.41}, "La1": {"Vzz_1e21_V_per_m2": -11.1, "asymmetry": 0.72, "isotope": "139La", "quadrupole_coupling_size_MHz": 55.5, "highest_NQR_line_MHz": 11.2}, "La2": {"Vzz_1e21_V_per_m2": -11.5, "asymmetry": 0.19, "isotope": "139La", "quadrupole_coupling_size_MHz": 57.2, "highest_NQR_line_MHz": 12.2}, "Mn1": {"Vzz_1e21_V_per_m2": -2.44, "asymmetry": 0.08, "Vzz_axis": "at 83° to its shortest bond (to O)", "isotope": "55Mn", "quadrupole_coupling_size_MHz": 19.5, "highest_NQR_line_MHz": 5.83}, "Mn2": {"Vzz_1e21_V_per_m2": -2.51, "asymmetry": 0.13, "Vzz_axis": "at 89° to its shortest bond (to O)", "isotope": "55Mn", "quadrupole_coupling_size_MHz": 20.1, "highest_NQR_line_MHz": 6.0}, "Sn1": {"Vzz_1e21_V_per_m2": -9.13, "asymmetry": 0.09}, "Sn2": {"Vzz_1e21_V_per_m2": -8.98, "asymmetry": 0.23}, "O1": {"Vzz_1e21_V_per_m2": 7.55, "asymmetry": 0.32, "isotope": "17O", "quadrupole_coupling_size_MHz": 4.67, "highest_NQR_line_MHz": 1.38}, "O2": {"Vzz_1e21_V_per_m2": 7.12, "asymmetry": 0.09, "isotope": "17O", "quadrupole_coupling_size_MHz": 4.41, "highest_NQR_line_MHz": 1.32}, "O3": {"Vzz_1e21_V_per_m2": 7.08, "asymmetry": 0.05, "isotope": "17O", "quadrupole_coupling_size_MHz": 4.38, "highest_NQR_line_MHz": 1.31}, "O4": {"Vzz_1e21_V_per_m2": 7.89, "asymmetry": 0.33, "isotope": "17O", "quadrupole_coupling_size_MHz": 4.88, "highest_NQR_line_MHz": 1.44}, "O5": {"Vzz_1e21_V_per_m2": 7.95, "asymmetry": 0.41, "isotope": "17O", "quadrupole_coupling_size_MHz": 4.92, "highest_NQR_line_MHz": 1.43}, "O6": {"Vzz_1e21_V_per_m2": 8.05, "asymmetry": 0.29, "isotope": "17O", "quadrupole_coupling_size_MHz": 4.98, "highest_NQR_line_MHz": 1.47}, "O7": {"Vzz_1e21_V_per_m2": 7.57, "asymmetry": 0.32, "isotope": "17O", "quadrupole_coupling_size_MHz": 4.68, "highest_NQR_line_MHz": 1.38}, "O8": {"Vzz_1e21_V_per_m2": 7.68, "asymmetry": 0.25, "isotope": "17O", "quadrupole_coupling_size_MHz": 4.75, "highest_NQR_line_MHz": 1.41}, "O9": {"Vzz_1e21_V_per_m2": 7.69, "asymmetry": 0.33, "isotope": "17O", "quadrupole_coupling_size_MHz": 4.76, "highest_NQR_line_MHz": 1.4}, "O10": {"Vzz_1e21_V_per_m2": 6.89, "asymmetry": 0.49, "isotope": "17O", "quadrupole_coupling_size_MHz": 4.26, "highest_NQR_line_MHz": 1.23}, "O11": {"Vzz_1e21_V_per_m2": 6.74, "asymmetry": 0.42, "isotope": "17O", "quadrupole_coupling_size_MHz": 4.17, "highest_NQR_line_MHz": 1.21}, "O12": {"Vzz_1e21_V_per_m2": 8.05, "asymmetry": 0.27, "isotope": "17O", "quadrupole_coupling_size_MHz": 4.98, "highest_NQR_line_MHz": 1.47}}}, "ground_state": {"method": "r²SCAN+U", "program": "dft", "energy_above_hull_meV_per_atom": 33, "magnetic_order": "ferromagnetic"}, "notes_on_the_results": {"notes": ["By Löwdin's projections, Mn1's d orbitals hold 5.02 electrons, and dxy + dx²−y² − (dxz + dyz)/2 − dz² is −0.38, with z along the axis of Vzz; Mn2's d orbitals hold 5.02 electrons, and dxy + dx²−y² − (dxz + dyz)/2 − dz² is −0.39, with z along the axis of Vzz. These counts move charge from anions to cations, so they compare only between sites with like neighbours, and to about 0.03 electron. A positive imbalance makes Vzz more positive, but uneven p orbitals, which aren't counted, often outweigh it.", "Where the asymmetry is near 1, Vzz's sign and axis say little.", "The remaining notes are on the crystal's structure and ground state.", "The crystal's relaxation began in space group Pc with 20 atoms in the primitive cell, and didn't keep that symmetry.", "The gap depends on the magnetic order: on the k-points of the final runs in r²SCAN+U, an order with opposed spins at +3.6 meV per Mn has a gap about 0.6 eV wider than the given order's.", "The electrons with a U may settle in several states, and this is the lowest that a search found in this cell."]}, "run_times": {"this_property": ["r²SCAN+U single point with electric field gradients (40 atoms, 96 k-points, spin-polarised): 3.8 min on 16 vCPUs (AMD EPYC).", "r²SCAN+U single point (40 atoms, 96 k-points, spin-polarised): 5.1 min on 16 vCPUs (AMD EPYC).", "Together these used 2.4 vCPU-hours."]}}